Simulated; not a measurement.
{"formula": "YbBr2", "space_group": "Pbcn", "property": "effective masses", "method": {"name": "r²SCAN+rVV10 without spin–orbit coupling or phonons, as the bare bands' conductivity masses, averaged over each edge's carriers at 300 K", "program": "The DFT code and BoltzTraP2 26.3.1"}, "notes": ["A carrier's mass is the harmonic mean over directions.", "The distance to the next band is the least at one k-point, among the states within 0.1 eV of the edge.", "A density-of-states mass gives the effective density of states at 300 K, and can lie under the conductivity mass where a band isn't parabolic.", "Spin–orbit coupling on its heavy atoms can change the masses markedly.", "Values are capped at 50 mₑ. A heavier mass is only rough, and the interpolation's noise can make it far too light.", "The remaining notes are on the crystal's structure and ground state.", "A real form can lie above another if it is made at high pressure or temperature. DFT can also misrank two forms, as r²SCAN puts rutile above anatase, and hcp Co above bcc.", "r²SCAN binds trivalent Yb too weakly, by about 0.6 eV for each Yb atom beyond its usual error, and divalent YbCl₂ by 0.4, in our tests against measurement.", "r²SCAN puts ytterbium's filled 4f states too high, so the real gap may be much wider than r²SCAN's.", "With spin–orbit coupling a gap in r²SCAN+rVV10 is usually too narrow, so it needn't be nearer the real one than the gap without."], "caution": "Some of these results are doubtful; see the notes after them.", "values": {"electron_mass_mₑ": 0.31, "electron_masses_by_direction_mₑ": {"along c": 0.3, "along b": 0.3, "along a": 0.32}, "electron_density_of_states_mass_mₑ": 0.3, "effective_density_of_conduction_states_at_300_K_per_cm3": 4.1e+18, "conduction_bottom_at": "Γ", "distance_to_the_next_conduction_band_eV": 0.3, "hole_mass_mₑ": "over 50", "hole_masses_by_direction_mₑ": {"along b": "over 50", "along c": "over 50", "along a": "over 50"}, "hole_density_of_states_mass_mₑ": 38, "effective_density_of_valence_states_at_300_K_per_cm3": 5.9e+21, "valence_top_at": "Γ", "distance_to_the_next_valence_band_eV": 0.0}, "structure": {"cell": {"a": 6.518, "b": 8.106, "c": 7.204}, "sites": [["Yb", "4c", 0, 0.1417, 0.25], ["Br", "8d", 0.2476, 0.1112, 0.5781]], "relaxed_in": "r²SCAN+rVV10", "starting_structure": "a calculated one from the Materials Project"}, "ground_state": {"method": "r²SCAN+rVV10", "program": "dft", "energy_above_hull_meV_per_atom": 15, "magnetic_order": "none"}, "notes_on_the_results": {"notes": ["Holes, whose edge lies at Γ: 66 mₑ along b, 69 along c and 81 along a, with a harmonic mean of 71. Their density-of-states mass, with all bands and valleys, is 38.3 mₑ. Three bands meet at the edge.", "The gap of these bands, 0.98 eV, is well under HSE06's, 3.19, so a light band's mass is probably too light.", "A check of the slopes at some points suggests that the interpolation makes the holes about 10% too heavy.", "r²SCAN+rVV10 puts ytterbium's filled 4f states too high, so the holes here may be theirs where a real crystal's aren't.", "The remaining notes are on the crystal's structure and ground state.", "The crystal lies 15 meV per atom above another structure of this formula, one built by analogy with a form of YbI₂, in space group P-3m1."], "on_the_method": {"known_error": "We have no test on bands as narrow as its holes', whose masses depend strongly on the functional, and whose real carriers often hop as small polarons."}}, "run_times": {"this_property": ["r²SCAN+rVV10 single point with band energies, 6 runs (12 atoms, 72 k-points): from 15 s (bands at 36 k-points) to 45 s (bands at 320 k-points) on 16 vCPUs (AMD EPYC), summing to 2.7 min.", "BoltzTraP2, band interpolation and Boltzmann transport (12 atoms, 30 bands, 283 irreducible k-points): 24 s on 4 vCPUs (AMD EPYC).", "Together these used 45 vCPU-minutes."]}}